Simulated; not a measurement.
{"formula": "La2Rh3PdSn2", "space_group": "P3m1", "property": "orbital make-up of the electronic states", "method": {"name": "r²SCAN, with Löwdin's projections of the states", "program": "our DFT code", "known_error": "In our tests on 61 crystals, our DFT code and VASP agreed within 0.05 eV on a centre and 1 point on a share nine times in ten, but another choice of orbitals often changes a share by 10 to 60% of itself, and typically moves a centre by 0.1 eV, or by 0.3 for an early metal's d and 0.7 for a metal's p."}, "notes": ["Our DFT code projects the states on free atoms' orbitals, made orthogonal by Löwdin's method, and our own script averages over energy, so counts and shares are approximate.", "A shell's centre is the mean energy of the middle 80% of its filled states, over all its element's atoms, and its marks are the means around their 10% and 90% points. Its count includes its share of the bonds, so a formally empty shell has one too.", "Energies are from the Fermi level, and states are counted down to −12 eV, or −17 for La 5d, Sn 5s and Sn 5p. A shell may have gaps between its marks, so its centre is a mean and needn't be a level. Weight in a distant band can pull a mark far out, and the centre too.", "Densities of states are of both spins, and are converged to about 5%, except beside narrow peaks and in dips. Those at the Fermi level are averaged over about 0.1 eV, so beside a steep edge they take in its tail.", "The rest of the states lies in shells that aren't named, such as most elements' outer s, or in no orbital, as between the atoms. Most metals' empty p shells aren't projected on, so their neighbours' counts and shares take in part of that weight.", "The d shell of La is wide enough to take in part of the neighbours' states, so its weight in the filled states and at the Fermi level can be too high.", "The f shell of La is empty in the free atom, so its count is mixed in from other states, and its weight in the filled states and at the Fermi level depends much on the projection.", "These states are calculated without spin–orbit coupling, which would split Sn 5p."], "values": {"filled_shells": {"La 5d": {"electrons_per_atom": 2.0, "centre_eV": -2.45, "lower_mark_eV": -6.0, "upper_mark_eV": -0.4}, "La 4f": {"electrons_per_atom": 0.2, "centre_eV": -1.88, "lower_mark_eV": -3.8, "upper_mark_eV": -0.4}, "Rh 4d": {"electrons_per_atom": 8.4, "centre_eV": -2.17, "lower_mark_eV": -3.9, "upper_mark_eV": -1.0}, "Pd 4d": {"electrons_per_atom": 9.3, "centre_eV": -3.26, "lower_mark_eV": -4.5, "upper_mark_eV": -1.8}, "Sn 5s": {"electrons_per_atom": 1.3, "centre_eV": -8.08, "lower_mark_eV": -8.7, "upper_mark_eV": -3.9}, "Sn 5p": {"electrons_per_atom": 2.6, "centre_eV": -3.18, "lower_mark_eV": -5.0, "upper_mark_eV": -0.6}}, "states_at_the_fermi_level_per_eV_per_atom": 0.52, "mean_states_per_eV_per_atom_in_ranges_from_the_fermi_level": {"−1.5 to 0 eV": 0.89, "−0.3 to 0 eV": 0.54, "0 to 0.3 eV": 0.54, "0 to 1.5 eV": 0.63}, "shares_at_the_fermi_level_percent": {"Rh 4d": 28, "La 5d": 26, "Sn 5p": 23, "Pd 4d": 4, "La 4f": 3, "Sn 5s": 1, "the rest": 15}, "states_at_the_fermi_level_per_eV_per_atom_of_its_element": {"La 5d": 0.53, "La 4f": 0.057, "Rh 4d": 0.39, "Pd 4d": 0.16, "Sn 5s": 0.026, "Sn 5p": 0.48}}, "structure": {"cell": {"a": 4.548, "c": 9.57}, "sites": [["La", "1a", 0, 0, 0], ["La", "1b", "1/3", "2/3", 0.488], ["Rh", "1a", 0, 0, 0.3119], ["Rh", "1a", 0, 0, 0.6763], ["Rh", "1b", "1/3", "2/3", 0.1698], ["Pd", "1b", "1/3", "2/3", 0.8168], ["Sn", "1c", "2/3", "1/3", 0.2415], ["Sn", "1c", "2/3", "1/3", 0.7331]], "relaxed_in": "r²SCAN", "starting_structure": "a calculated one from the Open Quantum Materials Database"}, "ground_state": {"method": "r²SCAN", "program": "our DFT code", "energy_above_hull_meV_per_atom": 38, "magnetic_order": "none"}, "notes_on_the_results": {"notes": ["Within 1.5 eV of the Fermi level the density of states, per eV and atom and averaged over about 0.1 eV, is highest (1.93) at the lower end of that range. Within 1.5 eV of the Fermi level it is lowest (0.49) at the upper end of that range."]}, "run_times": {"this_property": ["Our DFT code, r²SCAN single point with density of states (8 atoms, 324 k-points, 2,023-point k-mesh for the density of states): 30 s on 16 vCPUs (AMD EPYC)."]}}